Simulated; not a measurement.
{"formula": "Ti4CoCu", "space_group": "P4/mmm", "property": "plasma frequency and Fermi velocity", "method": {"name": "r²SCAN", "program": "The DFT code and BoltzTraP2 26.3.1", "known_error": "In our tests on 28 metals, its plasma frequencies missed the measured ones by 13% in the median and were mostly too high, most of all in the magnets Fe and FeSn, at 1.7 and 2.6 times the measured."}, "notes": ["BoltzTraP2 interpolated the bands from 225 irreducible k-points. The sums over the Fermi surface are at 300 K, without spin–orbit coupling. The plasma frequency is Drude's, unscreened. All electrons are taken to have one mean free path λ, which isn't calculated. Correlations that make electrons heavier are left out.", "These are the figures of the magnetic order that is given, and can change much with that order.", "The remaining notes are on the crystal's structure and ground state.", "r²SCAN puts the magnetic metals Cr, Fe and Co too low in energy beside many of their compounds, so one that has been made can seem unstable, most of all where that element is among its competing phases.", "r²SCAN can give a metal moments that are too large, or that the real one lacks, and can choose the wrong order."], "caution": "The crystal's structure or ground state is in some doubt; see the notes after the results.", "values": {"plasma_frequency_eV": 3.56, "rms_fermi_velocity_1e5_m_per_s": 3.61, "resistivity_times_mean_free_path_1e-16_ohm_m2": 15.1, "lowest_plasma_frequency_eV": 2.51, "highest_plasma_frequency_eV": 3.98, "resistivity_times_mean_free_path_along_best_axis_1e-16_ohm_m2": 11.7, "resistivity_times_mean_free_path_along_worst_axis_1e-16_ohm_m2": 36.0, "spin_polarisation_of_current_percent": 8}, "structure": {"cell": {"a": 2.961, "c": 10.139}, "sites": [["Ti", "2g", 0, 0, 0.3323], ["Ti", "2h", 0.5, 0.5, 0.1488], ["Co", "1a", 0, 0, 0], ["Cu", "1d", 0.5, 0.5, 0.5]], "relaxed_in": "r²SCAN", "starting_structure": "a calculated one from the Open Quantum Materials Database"}, "ground_state": {"method": "r²SCAN", "program": "dft", "energy_above_hull_meV_per_atom": 10, "magnetic_order": "ferromagnetic", "kind_of_order_is_decided_in_this_method": false}, "notes_on_the_results": {"notes": ["The plasma frequency is 3.98 eV in the ab plane and 2.51 along c, with a root mean square of 3.56.", "The resistivity times λ is 11.7 × 10⁻¹⁶ Ω m² in the ab plane and 36.0 along c, with a harmonic mean of 15.1.", "The mean plasma frequency is 2.62 eV for the majority spin and 2.41 eV for the minority spin, which add in squares. In these sums the two spins have 0.30 and 0.25 states per eV and atom, with root-mean-square velocities of 3.60 and 3.62 × 10⁵ m/s. With one relaxation time, the current's spin polarisation is 8%, in favour of the majority spin.", "The remaining notes are on the crystal's structure and ground state.", "The magnetic order is undecided, since the lowest states are too close to rank with confidence."]}, "run_times": {"this_property": ["r²SCAN single point with band energies, 3 runs (6 atoms, 1,152 k-points, spin-polarised): from 12 s (bands at 90 k-points) to 20 s (bands at 320 k-points) on 16 vCPUs (AMD EPYC), summing to 50 s.", "BoltzTraP2, band interpolation and Boltzmann transport, 2 runs (6 atoms, 11 bands): 5 s (90 irreducible k-points) and 5 s (225 irreducible k-points) on 4 vCPUs (AMD EPYC).", "Together these used 14 vCPU-minutes."]}}